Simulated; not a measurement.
{"formula": "Sc4SnBiN", "space_group": "Cmcm", "property": "relaxed structure and formation energy", "method": {"name": "r²SCAN", "program": "our DFT code", "known_error": "On compounds other than oxides and halides in our tests, it missed measured formation enthalpies by 0.06 eV per atom and volumes by 1.6% on average. Its competing phases and elements may have used any of our builds. Put on one zero, their energies agreed within 0.13 meV per atom in nine of ten, but about one magnetic run in fifty ended in another state."}, "notes": ["A learned potential took the relaxation's first steps, and DFT finished it. No distortion of lower symmetry was looked for, except any that an order of spins or orbitals brings, so the crystal may be unstable against one.", "The values with spin–orbit coupling rest on a further run, with no atom moved and the spins started along c. All the others leave it out. In our tests on six compounds, our DFT code and VASP differed by 0.01 eV per atom on average in the coupling's effect on the formation energy.", "The hull is built from a list of measured and predicted phases of these elements, in the same method. Most of those were relaxed by a learned potential and then loosely by DFT, which in a few left the potential's cell as it was.", "In our tests the cohesive energies of 22 transition metals missed by 0.4 eV per atom on average, and a compound carries its elements' errors in proportion.", "Without spin–orbit coupling, which lowers free atoms of Tl, Pb, Bi and Po, the cohesive energy is too high.", "The states at the Fermi level are averaged over about 0.1 eV.", "A label such as Sc1 counts that element's sites, in the structure's order.", "Our list of phases has no other structure of this formula, so none was compared."], "caution": "Some of these results are doubtful; see the notes after them.", "structure": {"cell": {"a": 6.194, "b": 15.12, "c": 6.197}, "sites": [["Sc", "4c", 0, 0.0941, 0.25], ["Sc", "4c", 0, 0.4017, 0.25], ["Sc", "8d", 0.25, 0.25, 0], ["Sn", "4c", 0, 0.8945, 0.25], ["Bi", "4c", 0, 0.6021, 0.25], ["N", "4c", 0, 0.2494, 0.25]], "relaxed_in": "r²SCAN", "before_relaxation": {"source": "a calculated one from the Alexandria database", "space_group": "Cmcm", "cell": {"a": 6.248, "b": 15.089, "c": 6.247}, "sites": [["Sc", "4c", 0, 0.0976, 0.25], ["Sc", "4c", 0, 0.3985, 0.25], ["Sc", "8d", 0.25, 0.25, 0], ["Sn", "4c", 0, 0.8954, 0.25], ["Bi", "4c", 0, 0.6006, 0.25], ["N", "4c", 0, 0.2487, 0.25]]}}, "values": {"formation_energy_eV_per_atom": -1.13, "energy_above_hull_meV_per_atom": 36, "cohesive_energy_eV_per_atom": 4.91, "band_gap_eV": 0.0, "states_at_fermi_level_per_eV_per_atom": 0.47, "unenhanced_sommerfeld_coefficient_mJ_per_K2_per_mol_of_atoms": 1.1, "density_g_per_cm3": 5.97, "volume_Å3_per_atom": 20.73, "magnetic_order": "ferromagnetic", "kind_of_order_is_decided_in_this_method": true, "net_moment_μB_per_formula_unit": 1.66, "formation_energy_with_spin_orbit_eV_per_atom": -1.118, "band_gap_with_spin_orbit_eV": 0.0, "states_at_fermi_level_with_spin_orbit_per_eV_per_atom": 0.47, "dimensions_of_bonding": 3, "is_polar": false, "nearest_neighbours_Å": {"Sc–N": 2.19, "Sc–Sn": 3.02, "Sc–Bi": 3.03}, "neighbours": {"Sc1": "1 N at 2.35 Å, 3 Sn (1 at 3.02 and 2 at 3.10 Å), 2 Bi at 3.10 Å and 4 Sc at 3.22 Å", "Sc2": "1 N at 2.30 Å, 3 Bi (1 at 3.03 and 2 at 3.10 Å), 2 Sn at 3.10 Å and 4 Sc at 3.17 Å", "Sc3": "2 N at 2.19 Å (180° apart), 2 Sn at 3.09 Å, 8 Sc (4 at 3.10, 2 at 3.17 and 2 at 3.22 Å) and 2 Bi at 3.13 Å", "Sn": "9 Sc (1 at 3.02, 4 at 3.09 and 4 at 3.10 Å)", "Bi": "9 Sc (1 at 3.03, 4 at 3.10 and 4 at 3.13 Å)", "N": "6 Sc (4 at 2.19, 1 at 2.30 and 1 at 2.35 Å) [NSc₆ octahedron]"}, "lowest_mixture_of_other_formulas": [{"formula": "Sc3SnN", "space_group": "Pm-3m", "share_of_atoms": 0.714, "formation_energy_eV_per_atom": -1.293, "structure_is_from": "OQMD"}, {"formula": "ScBi", "space_group": "P6_3/mmc", "share_of_atoms": 0.286, "formation_energy_eV_per_atom": -0.85, "structure_is_from": "our own calculations"}], "energy_above_that_mixture_meV_per_atom": 36}, "notes_on_the_results": {"notes": ["The formation energy is relative to hcp Sc (ferromagnetic in r²SCAN, unlike the real metal; the moments lower that metal by about 40 meV per Sc atom), grey Sn, rhombohedral Bi and N₂ molecules.", "DFT often gives a metal weak moments that the real one lacks, so this one's may not be real."]}, "run_times": {"relaxation_and_ground_state": ["The learned potential PET-MAD, first guess at the structure, which DFT may not use (14 atoms): 11 s on 4 vCPUs (Intel Xeon).", "Our DFT code, r²SCAN single point, 2 runs (14 atoms): 9 s (120 k-points, light settings) and 17 s (36 k-points, spin-polarised) on 4 vCPUs (AMD EPYC).", "Our DFT code, r²SCAN single point, 11 runs: from 8 s (14 atoms, 120 k-points, spin-polarised, light settings) to 32 s (28 atoms, 160 k-points, spin-polarised) on 16 vCPUs (AMD EPYC), summing to 3.5 min.", "Our DFT code, r²SCAN relaxation, 3 runs: from 17 s (14 atoms, 144 k-points, 6 steps) to 62 s (28 atoms, 72 k-points, spin-polarised, 5 steps) on 16 vCPUs (AMD EPYC), summing to 1.8 min.", "Our DFT code, r²SCAN single point with band energies (14 atoms, 320 k-points, bands at 166 k-points, spin-polarised): 53 s on 16 vCPUs (AMD EPYC).", "Our DFT code, r²SCAN single point with density of states (14 atoms, 72 k-points, 576-point k-mesh for the density of states, spin-polarised): 21 s on 16 vCPUs (AMD EPYC).", "Our DFT code, r²SCAN+SOC single point with density of states (14 atoms, 72 k-points, 576-point k-mesh for the density of states): 67 s on 16 vCPUs (AMD EPYC).", "Together these used 2.1 vCPU-hours."]}}